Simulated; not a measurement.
{"formula": "La3Pt8Zn", "space_group": "R3m", "property": "optical response and colour of a metal", "method": {"name": "r²SCAN", "program": "dft", "known_error": "In our tests on 21 metals, its reflectance near 633 nm missed the measured one by 4 percentage points in the median, but by 19 to 28 in copper, TiN and AuAl₂, and in an earlier test by 38 in VN."}, "notes": ["The spectrum is that of independent particles, without local fields or spin–orbit coupling. The free electrons' damping isn't calculated, but taken as 0.1 eV. The transitions between bands are smeared by 0.1 eV, and their lifetimes, which would smooth peaks and dips, are left out.", "A reflectance is a flat surface's at normal incidence, and the colour is that of its mirror reflection in daylight. They and ε are means over polarisations. The film is free-standing and has that mean ε, and the sunlight is AM1.5G. The sphere is far smaller than the wavelength, and a value for a range is a mean over photon energy. The dip is the lowest clear local minimum from 390 to 750 nm, and its place is only rough.", "r²SCAN misplaces the f levels of La, so the transitions from or to them are unreliable.", "The lowest plasmon is taken as the first energy at which ε₁ rises through zero with an ε₂ under 2, or under 5 if that zero is sharp. The strongest peak of energy loss can lie far higher. Over 8 eV ε₁ often grazes zero, so the plasmon can be many eV wide, and another zero could have counted. Its energy hasn't been tested against measurement."], "values": {"unscreened_plasma_energy_of_free_electrons_eV": 3.15, "least_unscreened_plasma_energy_over_polarisations_eV": 3.01, "polarisation_of_plasmon_and_onset": "none, as they are those of the mean ε", "lowest_plasmon_eV": 11.69, "interband_onset_eV": null, "reflectance_percent": {"450 nm": 54, "550 nm": 51, "633 nm": 51, "650 nm": 51}, "permittivity_at_633_nm": {"ε1": 3.6, "ε2": 19}, "dip_in_reflectance": {"wavelength_nm": 600, "reflectance_percent": 49}, "interband_ε2": {"0.5 eV": 69, "0.75 eV": 37, "1 eV": 28, "1.25 eV": 32, "1.5 eV": 25, "2 eV": 19, "3 eV": 15, "5 eV": 9.3}, "colour_CIELAB": {"L*": 77, "a*": -2, "b*": -2, "C*": 3}, "sunlight_absorbed_by_an_opaque_piece_percent": 44, "daylight_through_a_10_nm_film_percent": 21, "width_of_hyperbolic_range_eV": 0.0, "absorption_of_a_small_sphere_in_water_um2_per_um3": {"400 to 700 nm": 13, "700 to 1350 nm": 4.9}, "mean_interband_ε2_from_800_to_2500_nm": 35}, "structure": {"cell": {"a": 5.486, "c": 26.78}, "sites": [["La", "3a", 0, 0, 0], ["La", "3a", 0, 0, 0.1301], ["La", "3a", 0, 0, 0.5205], ["Pt", "3a", 0, 0, 0.3185], ["Pt", "3a", 0, 0, 0.8195], ["Pt", "9b", 0.1663, 0.8337, 0.4026], ["Pt", "9b", 0.1681, 0.8319, 0.9028], ["Zn", "3a", 0, 0, 0.6526]], "relaxed_in": "r²SCAN", "starting_structure": "a calculated one from the Alexandria database"}, "ground_state": {"method": "r²SCAN", "program": "dft", "energy_above_hull_meV_per_atom": 35, "magnetic_order": "none"}, "notes_on_the_results": {"notes": ["The free electrons' plasma energy is 3.15 eV (3.2 across c and 3.0 along c). The mean ε₁ first rises through zero at 0.92 eV, but with an ε₂ of 31 that is too damped to count as a plasmon. The lowest zero that is sharp, or has little loss, is the plasmon at 11.69 eV.", "The mean ε₂ of the transitions between bands is already over 1 at 0.3 eV, the lowest energy that is looked at, so no onset is given. A clear window, in which it stays under 1 just above the plasmon, is looked for only where the plasmon lies under 5 eV.", "At 633 nm, depending on the polarisation, it reflects 49% across c and 53% along c, a contrast of 4 points.", "The absorption of a small sphere of it in water has no strong, clear peak between 0.5 and 5 eV, but rises to 54 μm² per μm³ by 5 eV. The sphere's plasmon needs ε₁ near −3.5 and a small ε₂.", "From 0.88 eV to 0.97 eV, ε₁ is negative for one polarisation and positive for another. But to count as hyperbolic it has to be larger in size than ε₂ in both, and no such range is 0.05 eV wide. Within that stretch it comes nearest at 0.94 eV, where ε is 2.3 + 30i across c and −2.1 + 32i along c."]}, "run_times": {"this_property": ["r²SCAN single point with independent-particle optics (12 atoms, 256 k-points, 239 bands, k·p interpolation between the k-points): 3.9 min on 4 vCPUs (AMD EPYC)."]}}